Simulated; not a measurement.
{"formula": "RbBiS2", "space_group": "R3m", "property": "spin–orbit splittings at the band edges", "method": {"name": "r²SCAN with spin–orbit coupling", "program": "dft", "known_error": "In our tests on 11 semiconductors with no atom heavier than tellurium, r²SCAN's split-off energies were typically 5% under the measured ones (in Carrier and Wei, arXiv:cond-mat/0403409), while its gaps are usually too narrow, and its spin splittings have had only one test against measurement (Sakano et al., arXiv:1205.3005)."}, "notes": ["The bands, and so the gap, were made self-consistent with spin–orbit coupling, with no atom moved.", "Coordinates of k are in the reciprocal axes of the conventional cell.", "The remaining notes are on the crystal's structure and ground state.", "Without spin–orbit coupling, the gap in r²SCAN+rVV10 of a compound of Pb, Bi or Po can be far wider than the real one, as it is in PbTe and Bi₂Te₃.", "With spin–orbit coupling a gap in r²SCAN+rVV10 is usually too narrow, so it needn't be nearer the real one than the gap without."], "values": {"r²SCAN_gap_without_the_coupling_eV": 1.69, "r²SCAN_gap_with_the_coupling_eV": 1.19, "valence_top_at": "near k = (0.28, 0.34, 1.06)", "conduction_bottom_at": "zone-boundary point k = (0, 0, 1.5)", "valence_spin_splitting_meV": 14, "conduction_spin_splitting_meV": 0, "conduction_spin_splitting_coefficient_α_eV_Å": "under 0.05"}, "measured": ["Measured on RbBiS2 (R-3m): band gap 1.36 eV (300 K, thermal gap)."], "structure": {"cell": {"a": 4.111, "c": 23.306}, "sites": [["Rb", "3a", 0, 0, 0], ["Bi", "3a", 0, 0, 0.1684], ["S", "3a", 0, 0, 0.5692], ["S", "3a", 0, 0, 0.7674]], "relaxed_in": "r²SCAN+rVV10", "starting_structure": "a calculated one from the Alexandria database"}, "ground_state": {"method": "r²SCAN+rVV10", "program": "dft", "energy_above_hull_meV_per_atom": 16, "magnetic_order": "none"}, "notes_on_the_results": {"notes": ["Without the coupling, neither edge is a threefold level that lies clear of the other bands, so no split-off energy is given.", "Spins at the valence edge: the band's two branches lie 14 meV apart. The edge is a valley away from the k-points at which time reversal makes them meet, so it has no linear coefficient.", "Spins at the conduction edge: the band's two branches lie within 1 meV of each other. Near the zone-boundary point k = (0, 0, 1.5) they have no splitting that is linear in k, or one with a coefficient under 0.05 eV Å. The fit gives about 0.013, which is too small to be resolved here.", "The remaining notes are on the crystal's structure and ground state.", "The crystal lies 16 meV per atom above another structure of this formula, one from the Materials Project in space group R-3m."]}, "run_times": {"this_property": ["r²SCAN single point, 2 runs (4 atoms): 8 s (100 k-points) and 8 s (392 k-points) on 4 vCPUs (Intel Xeon).", "r²SCAN single point with band energies, 2 runs (4 atoms, 100 k-points): 9 s (bands at 41 k-points) and 10 s (bands at 69 k-points) on 4 vCPUs (Intel Xeon).", "r²SCAN+SOC single point with band energies (4 atoms, 100 k-points, with a search for the band edges over many further k-points): 12 s on 16 vCPUs (Intel Xeon).", "Together these used 5.5 vCPU-minutes."]}}